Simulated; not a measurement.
{"series": "Knocking atoms off bare α-Al₂O₃(0001), along the normal", "what_changes": "the kicked atoms", "about": "These values are gathered from the members' own records, and the series may have further members that aren't given here. A pair of members is compared in the methods that have both. The methods disagree on it if two put it in opposite orders, each by more than any stated margin, and it's otherwise too close to tell if one is within that margin. Signs are counted likewise. A percentage is null where the mean size is within the margin. Agreement between methods doesn't show that they're right.", "quantities": [{"quantity": "the least kick that takes it off, in eV", "methods_and_checks": ["Molecular dynamics in r²SCAN in VASP, on few k-points, with each threshold found to within 3%. Where surfaces are compared, each has one site, chosen for its few bonds to the host, and beside a foreign atom if any is. It needn't be the easiest site. A group's atoms all get the same velocity, and the threshold for a recoil of just one of them could be quite different. A sample was searched again in other functionals. Three thresholds in r²SCAN were checked against electron-beam damage. A threshold's largest part is the energy to free an atom, which was checked by 24 elements' cohesive energies, without zero-point or spin–orbit terms. In r²SCAN those are a mean of 0.36 eV (6%) off, and the differences between elements 0.51 eV (25%), of which 94% have the right sign. The three thresholds meet the marks that were set beforehand, and those differences miss theirs, of 20%. Neither check has a surface of this sort, so it's unchecked."], "members": [{"member": "Al from atom 105, with 6 bonds to O", "note": "It probably has to squeeze past another atom.", "r²SCAN": 24.5, "PBEsol": 23.2, "RPBE": 23.0}, {"member": "Al from atom 133, with 3 bonds to O", "note": "Its own record lists doubts.", "r²SCAN": 16.9}, {"member": "O from atom 112, with 3 bonds to Al", "note": "After a weaker kick it comes back while moving fast sideways, and might then bounce off.", "r²SCAN": 13.8}]}, {"quantity": "the frozen removal energy, in eV", "methods_and_checks": ["In VASP, on few k-points. The energy to take the kicked atoms far away with every atom frozen, theirs and the slab's, as single points on the r²SCAN structure. The slab and the free atoms are each neutral, and each the lowest that a few starting spins led to. The other methods start from r²SCAN's electronic states, and only rVV10 has long-range dispersion. Nothing relaxes, so it's more than a desorption energy. It can't be measured."], "members": [{"member": "Al from atom 105, with 6 bonds to O", "r²SCAN": 16.85, "r²SCAN+rVV10": 17.02, "PBEsol": 16.45, "RPBE": 14.77, "HSE06": 17.15}, {"member": "Al from atom 133, with 3 bonds to O", "note": "Its own record lists doubts.", "r²SCAN": 14.37, "r²SCAN+rVV10": 14.54, "PBEsol": 14.7, "RPBE": 13.05, "HSE06": 14.15}, {"member": "O from atom 112, with 3 bonds to Al", "r²SCAN": 9.41, "r²SCAN+rVV10": 9.49, "PBEsol": 9.47, "RPBE": 8.45, "HSE06": 8.97}], "agreement": {"margin": 0.1, "all methods": {"on_each_member's_sign": {"agree": 3, "disagree": 0}, "on_each_pair's_order": {"agree": 3, "disagree": 0}}, "r²SCAN+rVV10 against r²SCAN": {"on_each_member's_sign": {"agree": 3, "disagree": 0}, "on_each_pair's_order": {"agree": 3, "disagree": 0}, "mean_difference": 0.14, "mean_absolute_difference_as_percent_of_the_mean_size": 1.0, "mean_absolute_difference_in_changes_between_members_as_percent_of_their_mean_size": 1.2}, "PBEsol against r²SCAN": {"on_each_member's_sign": {"agree": 3, "disagree": 0}, "on_each_pair's_order": {"agree": 3, "disagree": 0}, "mean_difference": -0.00333, "mean_absolute_difference_as_percent_of_the_mean_size": 1.9, "mean_absolute_difference_in_changes_between_members_as_percent_of_their_mean_size": 9.8}, "RPBE against r²SCAN": {"on_each_member's_sign": {"agree": 3, "disagree": 0}, "on_each_pair's_order": {"agree": 3, "disagree": 0}, "mean_difference": -1.45, "mean_absolute_difference_as_percent_of_the_mean_size": 10.7, "mean_absolute_difference_in_changes_between_members_as_percent_of_their_mean_size": 15.1}, "HSE06 against r²SCAN": {"on_each_member's_sign": {"agree": 3, "disagree": 0}, "on_each_pair's_order": {"agree": 3, "disagree": 0}, "mean_difference": -0.12, "mean_absolute_difference_as_percent_of_the_mean_size": 2.4, "mean_absolute_difference_in_changes_between_members_as_percent_of_their_mean_size": 9.9}}}]}